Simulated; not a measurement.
{"formula": "InAs", "space_group": "F-43m", "property": "point defect", "of": {"defect": "Sc on In's site"}, "method": {"name": "HSE06 supercell at one k-point, with the atoms relaxed from where r²SCAN+rVV10 left them after a search in PBEsol, and corrected for its size, with r²SCAN+rVV10's changes of energy in a larger supercell of 128 atoms", "program": "VASP 6.6.1, with our DFT code for the band gap and the permittivities, and pydefect 0.10.1 for the correction", "known_error": "This sort of defect wasn't checked systematically, but donors' levels deeper than 0.1 eV were 0.3 eV from measured ones on average, and anion vacancies' 0.5 eV; those tests had no larger supercell and no relaxation in the hybrid. This method failed a later check on impurities in Ge, which was that check's only host with a gap under 1 eV. It missed 9 of 19 measured levels, and we allowed at most a fifth. With each missed one put at a band edge, it was off by 31% of the gap on average, and a guess of mid-gap by 24%. That leaves out 11 more, which it hadn't settled or hadn't been run for. This method failed a later check on 3d metals on a host atom's site, though it would have passed without the cases in Ge. It missed 10 of 29 measured levels, and we allowed at most a fifth. With each missed one put at a band edge, it was off by 22% of the gap on average, and a guess of mid-gap by 22%. That leaves out 16 more, which it hadn't settled or hadn't been run for. Of the 14 in hosts other than Ge it missed 1, and was off by 9%, against that guess's 22%."}, "notes": ["Charges from +2 to −2 were calculated, in a supercell of 54 atoms whose images lie 12.9 Å apart. There, at one mean-value k-point, away from Γ, VASP relaxed 16 defect structures with PBEsol, and then, with r²SCAN+rVV10, the best at each charge that the defect held. A relaxation stops, often at its first step in the second functional, once it is predicted to gain under 4 meV more in the first or 8 meV in the second, and that gain is counted. One that runs out of steps may have up to 50 meV left. The size correction (after Kumagai and Oba) uses a static permittivity of 14.9, from our DFT code's perturbation theory with r²SCAN. That functional gives this crystal a direct gap of only 0.15 eV, so the permittivity is a rough one, from a coarse k-mesh that avoids the points of high symmetry.", "Where Sc has a partly filled d or f shell, its levels are less sure, since its starting structures and spins come from semilocal functionals, and a hybrid too can misplace such a shell.", "An electron that might trap itself beside it wasn't sought. Only the nearest neighbours are listed, so longer bonds may be left out."], "caution": "Some of these results are doubtful; see the notes after them.", "values": {"host_band_gap_eV": 0.43, "stable_charges": [0], "transition_levels": []}, "structure": {"cell": {"a": 6.082}, "sites": [["In", "4a", 0, 0, 0], ["As", "4c", 0.25, 0.25, 0.25]], "relaxed_in": "r²SCAN+rVV10", "starting_structure": "a measured one from the Crystallography Open Database"}, "ground_state": {"method": "r²SCAN+rVV10", "program": "our DFT code", "energy_above_hull_meV_per_atom": 0, "magnetic_order": "none"}, "notes_on_the_results": {"notes": ["VASP then relaxed the perfect cell and two of the defect's structures in HSE06, on the same lattice but without dispersion forces. The perfect cell's atoms hardly moved. The valence-band top is the perfect cell's highest level, moved by r²SCAN's step from its k-point to the true top, and the gap of 0.4 eV is HSE06's by our DFT code.", "With r²SCAN+rVV10, VASP also relaxed the states that are stable or nearly so in a larger supercell, of 128 atoms whose images lie 17.2 Å apart, and corrected them likewise. That changed their energies by +0.01 eV at 0. HSE06 wasn't run in that cell, and its energies at those charges are given the same changes.", "The defect is neutral at every Fermi level, with no level found in the gap. No positive state was found to be stable in the gap. No negative state was found to be stable in the gap.", "Counting from the valence-band top, the study from r²SCAN+rVV10's energies, in the same gap, has no level in the gap.", "At a charge of 0, it has 4 As at 2.63 Å, where In had 4 As at 2.63 Å.", "The defect's own relaxation in HSE06 gained 0.07 eV at +2 and 0.00 eV at 0.", "The functionals r²SCAN+rVV10, HSE06 and DD-RSH-CAM agree that this defect stays neutral, with no donor or acceptor level. These results aren't independent: each hybrid starts from r²SCAN+rVV10's structures and spins and tries no other charge, and r²SCAN+rVV10 takes HSE06's band edges.", "Across a series of dopants on In's site in this crystal, r²SCAN+rVV10 and HSE06 only partly agree on the trend of the levels that both give as values. Among 14 dopants, 27 pairs of those levels have the same charges and lie at least 5% of the gap apart in some functional, and both put 20 of these pairs in the same order. That leaves out any level that one of them doesn't settle, on which they may agree less. On whether a dopant can turn positive, negative, both or neither anywhere in the gap, they agree for 20 of the 21 whose stable charges both give. DD-RSH-CAM has too few of those levels to be compared.", "The remaining notes are on the crystal's structure and ground state.", "In r²SCAN+rVV10, a gap as narrow as this crystal's is often half the real one, or less."]}, "run_times": {"this_property": ["Our DFT code, r²SCAN single point, 2 runs (2 atoms): 2 s (6×6×6 k-mesh) and 6 s (9×9×9 k-mesh) on 4 vCPUs (AMD EPYC 9R45).", "Our DFT code, r²SCAN single point with band energies, 4 runs (2 atoms, 7×7×7 k-mesh): from 3 s (bands at 2 k-points) to 5 s (bands at 4 k-points) on 4 vCPUs, summing to 16 s.", "Our DFT code, HSE06 single point with band energies, 2 runs (2 atoms, 7×7×7 k-mesh): 5 s (bands at 1 k-point) and 17 s (bands at 2 k-points) on 16 vCPUs (AMD EPYC).", "Our DFT code, r²SCAN DFPT permittivity and Born charges with their ground state (2 atoms, 5×5×5 k-mesh): 16 s on 4 vCPUs (Intel Xeon Platinum 8488C).", "Our DFT code, r²SCAN DFPT Γ-point phonons with their ground state (2 atoms, 5×5×5 k-mesh): 31 s on 4 vCPUs (Intel Xeon Platinum 8259CL).", "pydefect, finite-size charge corrections, 14 runs: 2 to 3 s each on 4 vCPUs (AMD EPYC), summing to 37 s.", "Its runs, timed or not, include those on the perfect crystal, and the semilocal search for the defect's structures."]}}